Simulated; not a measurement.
{"formula": "Sr2Ca6Ir", "space_group": "Fm-3m", "property": "relaxed structure and formation energy", "method": {"name": "r²SCAN", "program": "our DFT code", "known_error": "On alloys and other crystals with few anions or none in our tests, it missed measured formation enthalpies by 0.05 eV per atom and volumes by 1.5% on average. Its competing phases and elements may have used any of our builds. Put on one zero, their energies agreed within 0.13 meV per atom in nine of ten, but about one magnetic run in fifty ended in another state."}, "notes": ["A learned potential took the relaxation's first steps, and DFT finished it. No distortion of lower symmetry was looked for, except any that an order of spins or orbitals brings, so the crystal may be unstable against one.", "The values with spin–orbit coupling rest on a further run, with no atom moved. All the others leave it out. In our tests on six compounds, our DFT code and VASP differed by 0.01 eV per atom on average in the coupling's effect on the formation energy.", "The hull is built from a list of measured and predicted phases of these elements, in the same method. Most of those were relaxed by a learned potential and then loosely by DFT, which in a few left the potential's cell as it was.", "In our tests the cohesive energies of 22 transition metals missed by 0.4 eV per atom on average, and a compound carries its elements' errors in proportion.", "The states at the Fermi level are averaged over about 0.1 eV.", "The formation energy is relative to fcc Sr (ferromagnetic in r²SCAN, unlike the real metal; the moments lower that metal by about 8 meV per Sr atom), fcc Ca and fcc Ir.", "Our list of phases has no other structure of this formula, so none was compared."], "caution": "Some of these results are doubtful; see the notes after them.", "structure": {"cell": {"a": 11.437}, "sites": [["Sr", "8c", 0.25, 0.25, 0.25], ["Ca", "24e", 0.2421, 0, 0], ["Ir", "4a", 0, 0, 0]], "relaxed_in": "r²SCAN", "before_relaxation": {"source": "a calculated one from the Alexandria database", "space_group": "Fm-3m", "cell": {"a": 11.379}, "sites": [["Sr", "8c", 0.25, 0.25, 0.25], ["Ca", "24e", 0.244, 0, 0], ["Ir", "4a", 0, 0, 0]]}}, "values": {"formation_energy_eV_per_atom": -0.144, "energy_above_hull_meV_per_atom": 17, "cohesive_energy_eV_per_atom": 2.72, "band_gap_eV": 0.0, "states_at_fermi_level_per_eV_per_atom": 0.82, "unenhanced_sommerfeld_coefficient_mJ_per_K2_per_mol_of_atoms": 1.92, "density_g_per_cm3": 2.7, "volume_Å3_per_atom": 41.55, "magnetic_order": "none", "kind_of_order_is_decided_in_this_method": false, "list_of_orders": [{"order": "parallel spins", "energy_meV_per_magnetic_atom": -16.2}, {"order": "no moments", "energy_meV_per_magnetic_atom": 0}], "formation_energy_with_spin_orbit_eV_per_atom": -0.132, "band_gap_with_spin_orbit_eV": 0.0, "states_at_fermi_level_with_spin_orbit_per_eV_per_atom": 0.81, "dimensions_of_bonding": 3, "is_polar": false, "nearest_neighbours_Å": {"Ca–Ir": 2.77, "Sr–Ca": 4.04}, "neighbours": {"Sr": "12 Ca at 4.04 Å [cuboctahedron]", "Ca": "1 Ir at 2.77 Å, 4 Ca at 3.92 Å and 4 Sr at 4.04 Å", "Ir": "6 Ca at 2.77 Å [octahedron]"}, "lowest_mixture_of_other_formulas": [{"formula": "Ca5Ir", "space_group": "Pnma", "share_of_atoms": 0.667, "formation_energy_eV_per_atom": -0.237, "structure_is_from": "the Materials Project"}, {"formula": "Sr2Ca", "space_group": "P-3m1", "share_of_atoms": 0.333, "formation_energy_eV_per_atom": -0.01, "structure_is_from": "our own calculations"}], "energy_above_that_mixture_meV_per_atom": 17}, "notes_on_the_results": {"notes": ["The relaxed crystal is itself among the listed phases, one from Alexandria.", "The magnetic order is undecided, since the runs disagree on how the lowest states rank. One of them has a net moment of 1.2 μB per formula unit, and the values are for another.", "No state is clearly lower than this one, of those found from four collinear starts. The list's distances and energies, per Ir, are from rougher runs with fewer k-points, on the structure relaxed from parallel spins. With the two compared states relaxed and with the full k-points, the lowest of them lies 22 meV per Ir below this state, but it repeats an order of the crystal's own cell in a larger one, and isn't counted. In a metal such a difference can come from the two cells' k-meshes alone."]}, "run_times": {"relaxation_and_ground_state": ["The learned potential PET-MAD, first guess at the structure, which DFT may not use (9 atoms): 10 s on 4 vCPUs (AMD EPYC).", "Our DFT code, r²SCAN single point, 7 runs: from 8 s (9 atoms, 5×5×5 k-mesh, light settings) to 2.4 min (18 atoms, 54 k-points, spin-polarised, light settings) on 4 vCPUs, summing to 3.7 min.", "Our DFT code, r²SCAN relaxation, 3 runs (9 atoms): from 34 s (6×6×6 k-mesh, 3 steps) to 79 s (5×5×5 k-mesh, spin-polarised, 5 steps) on 4 vCPUs, summing to 2.7 min.", "Our DFT code, r²SCAN relaxation (18 atoms, 108 k-points, spin-polarised, 4 steps): 52 s on 16 vCPUs (AMD EPYC).", "Our DFT code, r²SCAN single point with band energies (9 atoms, 5×5×5 k-mesh, bands at 29 k-points): 13 s on 4 vCPUs (Intel Xeon 6975P-C).", "Our DFT code, r²SCAN single point with density of states (9 atoms, 4×4×4 k-mesh, 8×8×8 k-mesh for the density of states): 14 s on 4 vCPUs (Intel Xeon 6975P-C).", "Our DFT code, r²SCAN+SOC single point with density of states (9 atoms, 4×4×4 k-mesh, 8×8×8 k-mesh for the density of states): 12 s on 16 vCPUs (AMD EPYC).", "Together these used 45 vCPU-minutes."]}}